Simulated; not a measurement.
{"formula": "ZrNi4Ag", "space_group": "F-43m", "property": "surface energy and work function", "of": {"face": "(1 1 0)", "terminations": ["2 Ni, with ZrNi2Ag at 1.20 Å beneath it as cut", "ZrNi2Ag, with 2 Ni at 1.20 Å beneath it as cut"]}, "method": {"name": "r²SCAN on a slab", "program": "dft", "known_error": "In our r²SCAN tests, work functions were 0.2 eV too low on average and up to 0.7 (37 faces of 16 crystals), and five elements' mean surface energies within 21% of measurement; compounds' are untested."}, "notes": ["The slab has no spin, so any moment that Ni would take up at the face is left out.", "The surface stress is rough: in our test on one face of a metal, it went from 0.8 to 1.9 N/m with the mesh and the thickness.", "The cut breaks 21.5 Ni–Ag (2.81 Å), 21.5 Zr–Ni (2.81 Å), 18.5 Ni–Ni (2.38 to 2.41 Å) and 6.2 Zr–Ag (2.94 Å) bonds per nm², for the two new faces together.", "The slab's two sides differ, so its energy and stress are their means, and any pair of numbers is in the order of the terminations.", "The slab is bare and stoichiometric. A learned potential (PET-OMat) chose its cut and starting positions, from which r²SCAN relaxed it, with its middle held. A reconstruction may have been missed, and no other thickness was tried."], "caution": "The crystal's structure or ground state is in some doubt; see the notes after the results.", "structure": {"cell": {"a": 6.781}, "sites": [["Zr", "4a", 0, 0, 0], ["Ni", "16e", 0.6243, 0.6243, 0.6243], ["Ag", "4c", 0.25, 0.25, 0.25]], "relaxed_in": "r²SCAN", "starting_structure": "a calculated one, made by putting other elements into a structure from the Materials Project or the Crystallography Open Database and relaxing it with the learned potential PET-OMat", "slab": {"atoms": 30, "thickness_A": 12.0, "surface_cell": {"a": 4.79, "b": 6.78, "gamma": 90.0}}}, "values": {"mean_surface_energy_J_per_m2": 2.37, "work_function_eV": [4.18, 4.08], "mean_tensile_surface_stress_averaged_over_directions_N_per_m": 1.6, "outer_atoms_move_out_from_slab_middle_A": [{"Ni": -0.14}, {"Ni": -0.12, "Zr": -0.23, "Ag": -0.03}]}, "ground_state": {"method": "r²SCAN", "program": "dft", "energy_above_hull_meV_per_atom": 0, "magnetic_order": "none", "kind_of_order_is_decided_in_this_method": false}, "notes_on_the_results": {"notes": ["Another cut of this face gives 2.38 J/m².", "The remaining notes are on the crystal's structure and ground state.", "The magnetic order is undecided, since the lowest states are too close to rank with confidence."]}, "run_times": {"this_property": ["The learned potential PET-OMat, first guess at the structure, which DFT may not use (6 atoms): 7 s on 4 vCPUs (AMD EPYC).", "The learned potential PET-OMat, screening and relaxations of candidate slabs, 3 runs (at most 112 atoms): from 39 s (1 face) to 2.5 min (7 faces) on 16 vCPUs, summing to 3.9 min.", "r²SCAN relaxation in a fixed cell, 5 runs (cell with vacuum): from 29 s (30 atoms, 64 k-points, 4 steps) to 2.5 min (60 atoms, 36 k-points, 4 steps) on 16 vCPUs, summing to 6.7 min.", "r²SCAN single point, 6 runs: from 36 s (24 atoms, 144 k-points, cell with vacuum) to 3.6 min (60 atoms, 64 k-points, cell with vacuum) on 16 vCPUs (Intel Xeon), summing to 11 min.", "r²SCAN single point, 3 runs (6 atoms): from 71 s (2,448 k-points) to 2.2 min (2,688 k-points) on 4 vCPUs (Intel Xeon), summing to 4.8 min.", "Together these used 6.1 vCPU-hours.", "These runs were for 5 cuts of its faces together."]}}